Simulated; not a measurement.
{"material": "Im-3m Fe(100) on Pa-3 CuS₂(100)", "family": "joints between two conductors", "design": {"substrate": "CuS2", "film": "Fe", "fit": 1}, "method": "One abrupt interface between two stoichiometric slabs in vacuum, at 0 K, with the film strained to the substrate. Each crystal was relaxed beforehand in r²SCAN+rVV10 in VASP. The learned potential PET-MAD ranked its faces and endings, and with D3 chose the arrangement, and but for a ferromagnet set the film's thinning and inner displacements and each slab's far face, which DFT holds as they are. r²SCAN+rVV10 in our DFT code (PAW, 480 eV, dipole correction) relaxed up to 6 Å on each side of the interface, and the same atoms of each slab alone, for up to three pairs of endings. The values are those of the pair with the highest work of separation less what its two cuts cost in the potential.", "check_against_measurements": {"summary": "The works were compared with published values for 30 pairs. The 6 pairs of solid elements, whose values rest on estimated surface energies, were 0.27 J/m² off (root mean square), but the 24 of a metal on a carbide, nitride or boride, mostly measured as liquid drops and then raised by 28% (the median by which the solid metals' calculated surface energies exceed their liquids' measured surface tensions), were 1.3 J/m² too high on average, and their differences hardly beat predicting none (1.15 against 1.26 J/m²). The work functions of 41 faces, nearly all of elements, were 0.31 eV off, and 0.11 eV too low on average. Works between other compounds, and the distance, are unchecked. About a fifth of the library was added after this comparison: most of its magnets, ordered alloys and semimetals, every crystal of over 24 atoms, and those with Pr, Nd or a noble gas.", "properties": {"work of separation": {"bar": "missed, with an error in a change of 1.18 J/m², against a bar of 0.45 and 1.44 for predicting no change", "least_change_taken_as_resolved": "1.45 J/m²"}, "contact potential": {"bar": "missed, with an error in a change of 0.41 eV, against a bar of 0.30 and 0.82 for predicting no change", "least_change_taken_as_resolved": "0.45 eV"}}}, "warnings": ["Nothing tests whether the two crystals would react, or whether this interface could be grown. Other faces, endings or oxygen contents can give very different values."], "caution": "Some of these results are doubtful; see the notes after them.", "substrate": {"formula": "CuS2", "space_group": "Pa-3", "lattice_lengths_A": [5.761, 5.761, 5.761], "face": "(100)", "cells_in_the_ending": 1, "outer_planes_before_relaxing": "S₂, Cu₂ at 0.6 Å, S₂ at 1.2 Å, S₂ at 2.9 Å", "bare_work_function_eV": 5.3}, "film": {"formula": "Fe", "space_group": "Im-3m", "lattice_lengths_A": [2.855, 2.855, 2.855], "face": "(100)", "cells_in_the_ending": 1, "outer_planes_before_relaxing": "Fe, Fe at 1.4 Å, Fe at 2.9 Å", "bare_work_function_eV": 3.83}, "fit": "4 cells of Fe(100) on 1 of CuS₂(100), with [010] along [010], in 33.2 Å² and 60 atoms; the film is strained by +0.9% and +0.9% in the plane and −1.0% along its normal", "values": {"work_of_separation_J_per_m2": 3.09, "shortest_distance_across_A": 2.29, "contact_potential_eV": -1.47}, "standard_errors": {}, "definitions": {"work_of_separation_J_per_m2": "The energy to part the interface into two relaxed slabs, with the film still strained.", "shortest_distance_across_A": "The shortest distance between an atom of the substrate and one of the film.", "contact_potential_eV": "The film's work function less the substrate's, on the bare faces that join."}, "search": ["the learned potential PET-MAD, with D3's dispersion, relaxed 32 placings, and has a work of separation of 5.74 J/m² for this one", "CuS₂ ends, before relaxing and in one cell of its face, in S₂, Cu₂ at 0.6 Å, S₂ at 1.2 Å, S₂ at 2.9 Å", "the potential has no spin, and was given Cr in place of Fe", "in the search, ferromagnetic Fe kept its bulk's structure throughout"], "other_endings": [], "bonding": "shortest distance across 2.29 Å (Fe–S, the film's atom first); contacts within 1.17 times their covalent radii and 0.7 Å of both atoms' shortest: Fe–S 42.2 per nm² at 2.29–2.41 Å", "structure": {"cell_A": [[5.761, 0.0, 0.0], [0.0, 5.761, 0.0], [0.0, 0.0, 38.4]], "symbols": "S S Cu Cu S S S S Cu Cu S S S S Cu Cu S S S S Cu Cu S S Fe Fe Fe Fe Fe Fe Fe Fe Fe Fe Fe Fe Fe Fe Fe Fe Fe Fe Fe Fe Fe Fe Fe Fe Fe Fe Fe Fe Fe Fe Fe Fe Fe Fe Fe Fe", "substrate_atoms": 24, "positions_from_the_learned_potential_A": [[3.49, 3.61, 7.64], [5.15, 0.73, 7.64], [5.65, 2.95, 8.44], [2.98, 0.07, 8.44], [2.28, 2.37, 8.71], [0.6, 5.25, 8.71], [3.48, 5.16, 10.62], [5.16, 2.27, 10.62], [0.02, 5.76, 11.12], [2.85, 2.88, 11.12], [2.29, 0.59, 11.74], [0.59, 3.47, 11.74], [3.5, 3.47, 13.69], [5.14, 0.59, 13.68], [0.03, 2.84, 13.91], [2.85, 5.72, 13.91], [2.22, 2.18, 14.68], [0.66, 5.06, 14.68], [4.31, 3.69, 17.68], [4.31, 0.81, 17.68], [5.73, 5.13, 16.74], [2.89, 2.25, 16.74], [1.5, 5.13, 18.42], [1.36, 2.25, 18.42], [2.87, 0.81, 30.76], [4.31, 5.13, 29.34], [2.87, 0.81, 27.93], [4.31, 5.13, 26.52], [2.87, 0.81, 25.1], [4.31, 5.13, 23.69], [2.87, 0.81, 22.28], [4.31, 5.13, 20.86], [2.87, 0.81, 19.45], [5.75, 0.81, 30.76], [1.43, 5.13, 29.34], [5.75, 0.81, 27.93], [1.43, 5.13, 26.52], [5.75, 0.81, 25.1], [1.43, 5.13, 23.69], [5.75, 0.81, 22.28], [1.43, 5.13, 20.86], [5.75, 0.81, 19.45], [2.87, 3.69, 30.76], [4.31, 2.25, 29.34], [2.87, 3.69, 27.93], [4.31, 2.25, 26.52], [2.87, 3.69, 25.1], [4.31, 2.25, 23.69], [2.87, 3.69, 22.28], [4.31, 2.25, 20.86], [2.87, 3.69, 19.45], [5.75, 3.69, 30.76], [1.43, 2.25, 29.34], [5.75, 3.69, 27.93], [1.43, 2.25, 26.52], [5.75, 3.69, 25.1], [1.43, 2.25, 23.69], [5.75, 3.69, 22.28], [1.43, 2.25, 20.86], [5.75, 3.69, 19.45]], "relaxed_positions_A": [[3.49, 3.61, 7.64], [5.15, 0.73, 7.64], [5.65, 2.95, 8.44], [2.98, 0.07, 8.44], [2.28, 2.37, 8.71], [0.6, 5.25, 8.71], [3.48, 5.16, 10.62], [5.16, 2.27, 10.62], [0.02, 5.76, 11.12], [2.85, 2.88, 11.12], [2.29, 0.59, 11.74], [0.59, 3.47, 11.74], [3.49, 3.44, 13.63], [5.14, 0.56, 13.62], [0.02, 2.83, 13.92], [2.86, 5.71, 13.92], [2.2, 2.16, 14.64], [0.67, 5.04, 14.64], [4.31, 3.7, 17.54], [4.32, 0.82, 17.54], [5.79, 5.14, 16.7], [2.83, 2.26, 16.7], [1.47, 5.13, 18.51], [1.39, 2.25, 18.51], [2.87, 0.81, 30.82], [4.31, 5.13, 29.4], [2.87, 0.81, 27.99], [4.31, 5.13, 26.58], [2.87, 0.81, 25.16], [4.31, 5.13, 23.75], [2.86, 0.81, 22.33], [4.31, 5.13, 20.94], [2.98, 0.82, 19.45], [5.75, 0.81, 30.82], [1.43, 5.13, 29.4], [5.75, 0.81, 27.99], [1.43, 5.13, 26.58], [5.75, 0.81, 25.16], [1.43, 5.13, 23.76], [5.76, 0.81, 22.33], [1.43, 5.13, 20.91], [5.64, 0.81, 19.45], [2.87, 3.69, 30.82], [4.31, 2.25, 29.4], [2.87, 3.69, 27.99], [4.31, 2.25, 26.58], [2.87, 3.69, 25.16], [4.31, 2.25, 23.75], [2.86, 3.69, 22.33], [4.31, 2.25, 20.94], [2.98, 3.69, 19.45], [5.75, 3.69, 30.82], [1.43, 2.25, 29.4], [5.75, 3.69, 27.99], [1.43, 2.25, 26.58], [5.75, 3.69, 25.16], [1.43, 2.25, 23.76], [5.76, 3.69, 22.33], [1.43, 2.25, 20.91], [5.64, 3.7, 19.45]], "largest_force_eV_per_A": 0.058}, "notes_on_the_results": {"known_limit": "The crystals have begun to react or mix, which the values include, where atoms have lost at least half of their shortest bonds to their own crystal and are bonded to the other: 4 S of CuS₂ (from S to Fe).", "warnings": ["The interface has rearranged, moving an atom of S in CuS₂ by 2.1 Å. The work includes that, and another search could end elsewhere."]}, "run_times": ["structure search with the learned potential PET-MAD and D3 (60 atoms): 85 s on 16 vCPUs (AMD EPYC).", "r²SCAN+rVV10 relaxation of a slab in our DFT code, 3 runs (24 to 60 atoms): 24 to 718 s each on 16 vCPUs (AMD EPYC).", "r²SCAN+rVV10 single point of a slab in our DFT code, 3 runs (24 to 60 atoms): 19 to 419 s each on 16 vCPUs (AMD EPYC)."]}